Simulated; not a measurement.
{"formula": "Na9LaSi4S12", "space_group": "C2", "property": "spin–orbit splittings at the band edges", "method": {"name": "r²SCAN with spin–orbit coupling", "program": "dft", "known_error": "In our tests on 11 semiconductors with no atom heavier than tellurium, r²SCAN's split-off energies were typically 5% under the measured ones (in Carrier and Wei, arXiv:cond-mat/0403409), while its gaps are usually too narrow, and its spin splittings have had only one test against measurement (Sakano et al., arXiv:1205.3005)."}, "notes": ["The bands, and so the gap, were made self-consistent with spin–orbit coupling, with no atom moved.", "But for a few atoms, the crystal's cell is nearly 2 copies of a smaller one. The smaller cell's bands and phonon branches are folded into this one's zone, so a gap may be direct, or a state or mode lie at Γ, only by that folding.", "Coordinates of k are in the reciprocal axes of the conventional cell.", "The remaining notes are on the crystal's structure and ground state.", "The gap in r²SCAN is typically 20 to 30% too narrow, by our tests."], "structure": {"cell": {"a": 14.727, "b": 11.622, "c": 6.75, "beta": 98.68}, "sites": [["Na", "2a", 0, 0, 0], ["Na", "2a", 0, 0.3157, 0], ["Na", "2b", 0, 0.8463, 0.5], ["Na", "4c", 0.2436, 0.1672, 0.2327], ["Na", "4c", 0.2457, 0.9875, 0.7511], ["Na", "4c", 0.2481, 0.8417, 0.2505], ["La", "2b", 0, 0.5, 0.5], ["Si", "4c", 0.0792, 0.6686, 0.0237], ["Si", "4c", 0.0797, 0.1615, 0.5314], ["S", "4c", 0.121, 0.32, 0.3931], ["S", "4c", 0.1208, 0.5128, 0.8867], ["S", "4c", 0.1222, 0.662, 0.3427], ["S", "4c", 0.1264, 0.0155, 0.3868], ["S", "4c", 0.1256, 0.1654, 0.8434], ["S", "4c", 0.1257, 0.8171, 0.8906]], "relaxed_in": "r²SCAN", "starting_structure": "a guess, made by putting other elements into another crystal's structure, and relaxing or resizing it with learned potentials"}, "values": {"r²SCAN_gap_without_the_coupling_eV": 2.9, "r²SCAN_gap_with_the_coupling_eV": 2.88, "valence_top_at": "Γ", "conduction_bottom_at": "near k = (0.21, 0, 0.4)", "valence_spin_splitting_meV": 0, "valence_spin_splitting_coefficient_α_eV_Å": "under 0.05", "conduction_spin_splitting_meV": 34}, "ground_state": {"method": "r²SCAN", "program": "dft", "energy_above_hull_meV_per_atom": 0, "magnetic_order": "none"}, "notes_on_the_results": {"notes": ["Without the coupling, neither edge is a threefold level that lies clear of the other bands, so no split-off energy is given.", "Spins at the valence edge: the band's two branches lie within 1 meV of each other. Near Γ they have no splitting that is linear in k, or one with a coefficient under 0.05 eV Å. The fit gives about 0.017, which is too small to be resolved here.", "Spins at the conduction edge: the band's two branches lie 34 meV apart. The edge lies 0.123 Å⁻¹ from the zone-boundary point k = (0, 0, 0.5), where time reversal makes them meet, and 19 meV lower than the band there. The mean of the two branches is lower at the edge too, and without the coupling the edge already lies 0.08 Å⁻¹ from that point. So it has been moved by something besides the splitting, and no linear coefficient describes it. Close to that point the band's branches part by 2αk, with α of 0.22 eV Å roughly along [0 0 1] and next to nothing across it, which doesn't count as the edge's."]}, "run_times": {"this_property": ["r²SCAN+SOC single point with band energies (26 atoms, 24 k-points, with a search for the band edges over many further k-points): 3.1 min on 16 vCPUs (Intel Xeon)."]}}